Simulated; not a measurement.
{"formula": "CuMg4O5", "space_group": "C2/m", "property": "lattice thermal conductivity", "of": {"temperature_K": 300}, "method": {"name": "the phonons' Boltzmann equation with three-phonon, four-phonon and isotope scattering but none by spins, and wave-like tunnelling between branches, on forces from r²SCAN", "program": "The DFT code, phono3py 4.13 and FourPhonon 1.3, with our own scripts for the force constants", "known_error": "In our test of r²SCAN near 300 K on 44 crystals that are bonded in three dimensions, it lay typically 13% above single crystals' measured values and 50% above polycrystals', and one in ten was off by a factor of 2. None of those was a metal or a magnet, or held hydrogen."}, "notes": ["The crystal is taken as perfectly ordered, and any mixing of its elements on one kind of site, as in a solid solution, would usually lower the conductivity, and greatly if their masses differ widely.", "The conductivity is a mean over directions, for the perfect lattice as it is at 0 K, whether or not that survives to this temperature.", "The force constants were fitted to the forces in 36 randomly displaced supercells, with Born charges found by perturbation theory with PBEsol+U, on the crystal as relaxed in that, with a U of 7 eV on Cu.", "The strongest bonds set the cubic forces' share, which says little of a loosely held atom.", "The carriers' medians are weighted by the heat that each mode carries, and that of the free path needn't be the product of the other two. These medians follow whichever modes still carry the heat, so more scattering can raise them.", "Branches are counted from the lowest at each wavevector.", "The phonons' mesh has 990 wavevectors, and a listed mode's share of the heat is that of all its equivalent wavevectors together. The modes nearest Γ also stand for the longer waves that the mesh misses, so their shares, and those of the lowest frequencies, depend on the mesh.", "Tunnelling between branches is in the conductivity, and is left out of the shares of the heat and of the medians.", "The grains' walls are taken to scatter every phonon. The values by axis within one grain have the bulk crystal's tunnelling.", "An element's sites are numbered in the order in which the structure lists them.", "The heat capacity and the diffusivity too are the vibrations' alone.", "Wavevectors q are in the reciprocal axes of the conventional cell.", "The remaining notes are on the crystal's structure and ground state.", "r²SCAN can choose the wrong magnetic order, or give one to a crystal that really has none."], "caution": "The crystal's structure or ground state is in some doubt; see the notes after the results.", "structure": {"cell": {"a": 15.136, "b": 4.151, "c": 3.013, "beta": 97.67}, "sites": [["Cu", "2a", 0, 0, 0], ["Mg", "4i", 0.2007, 0, 0.2177], ["Mg", "4i", 0.3995, 0, 0.3806], ["O", "2b", 0, 0.5, 0], ["O", "4i", 0.1038, 0, 0.6681], ["O", "4i", 0.2999, 0, 0.7848]], "relaxed_in": "r²SCAN", "starting_structure": "a calculated one from the Alexandria database"}, "values": {"conductivity_W_per_m_K": 17, "conductivity_by_axis_W_per_m_K": {"a": 15, "b": 18, "c": 19}, "principal_conductivities_W_per_m_K": [13, 18, 20], "isotopically_pure_conductivity_W_per_m_K": 18, "conductivity_in_100_nm_grains_W_per_m_K": 9.0, "conductivity_by_axis_within_one_100_nm_grain_W_per_m_K": {"a": 6.5, "b": 9.8, "c": 11}, "frequency_below_which_heat_is_carried_in_100_nm_grains_cm-1": {"50%": 172, "90%": 400}, "percent_of_heat_by_the_lowest_three_branches_in_100_nm_grains": 49, "lattice_thermal_diffusivity_mm2_per_s": 5.1, "isochoric_heat_capacity_MJ_per_m3_K": 3.35, "heat_carriers": {"median_free_path_nm": 85, "median_speed_km_per_s": 5.1, "median_lifetime_ps": 14, "percent_of_heat_capacity_that_carries_half_the_heat": 0.26}, "frequency_below_which_heat_is_carried_cm-1": {"50%": 89, "90%": 331}, "percent_of_heat_by_frequency_cm-1": {"0 to 50": 28, "50 to 100": 28, "100 to 150": 13, "150 to 200": 8, "200 to 250": 5, "250 to 300": 5, "300 to 350": 5, "350 to 400": 3, "400 to 450": 2, "over 450": 3}, "percent_of_heat_by_branch": {"1": 14, "2": 46, "3": 13, "4": 4, "5": 3, "6": 2, "7 to 30": 18}, "modes_that_carry_the_most_heat": [{"branch": 2, "at": "q = (1/3, 0, 0)", "equivalent_wavevectors": 2, "frequency_cm-1": 41, "speed_km_per_s": 5.6, "lifetime_ps": 270, "percent_of_heat": 8.4}, {"branch": 2, "at": "q = (0, 1/11, 0)", "equivalent_wavevectors": 2, "frequency_cm-1": 43, "speed_km_per_s": 5.8, "lifetime_ps": 220, "percent_of_heat": 7.5}, {"branch": 2, "at": "q = (0, 0, 1/15)", "equivalent_wavevectors": 2, "frequency_cm-1": 41, "speed_km_per_s": 5.5, "lifetime_ps": 230, "percent_of_heat": 7.1}, {"branch": 1, "at": "q = (0, 1/11, 0)", "equivalent_wavevectors": 2, "frequency_cm-1": 38, "speed_km_per_s": 5.1, "lifetime_ps": 170, "percent_of_heat": 4.5}, {"branch": 2, "at": "q = (1/3, 0, −1/15)", "equivalent_wavevectors": 2, "frequency_cm-1": 58, "speed_km_per_s": 5.8, "lifetime_ps": 120, "percent_of_heat": 3.9}, {"branch": 3, "at": "q = (1/3, 1/11, 0)", "equivalent_wavevectors": 4, "frequency_cm-1": 93, "speed_km_per_s": 8.7, "lifetime_ps": 17, "percent_of_heat": 2.2}, {"branch": 1, "at": "q = (1/3, 0, 1/15)", "equivalent_wavevectors": 2, "frequency_cm-1": 57, "speed_km_per_s": 4.9, "lifetime_ps": 84, "percent_of_heat": 1.6}, {"branch": 2, "at": "q = (1/3, 1/11, 1/15)", "equivalent_wavevectors": 4, "frequency_cm-1": 73, "speed_km_per_s": 5.3, "lifetime_ps": 35, "percent_of_heat": 1.4}], "heat_capacity_weighted_anharmonic_linewidth_percent_of_frequency": 1.4, "cubic_forces_at_classical_thermal_displacements_percent_of_harmonic": 14, "four_phonon_percent_of_heat_carrying_phonons_scattering": 9, "tunnelling_percent_of_conductivity": 4}, "ground_state": {"method": "r²SCAN", "program": "dft", "energy_above_hull_meV_per_atom": 37, "magnetic_order": "antiferromagnetic"}, "notes_on_the_results": {"notes": ["The direction of the lowest principal value lies 25° from the normal to b and c.", "The forces are those of the antiferromagnetic state that was calculated, at 0 K. Its spins then have less symmetry than the crystal, so the fit averages the force constants over their domains, and misses the harmonic forces by 0.8%. Heat that the spins carry is left out, and so is their scattering of phonons. That scattering would lower the lattice's part, above all where the spins are disordered. In our test at 300 K, MnF₂, MnO and MnTe, and NiO and Fe₂O₃ with a U, came out at 0.7 to 1.4 times their measured conductivities, but Cr₂O₃ at 3.4 times.", "The conductivity would be 12% higher without four-phonon scattering, and 2% lower in the relaxation-time approximation.", "Our own correction for the longest sound waves, which phono3py's mesh samples poorly, gives 18% of the conductivity.", "Tunnelling isn't calculated again for the mean values without four-phonon scattering, with one isotope of each element and in grains, but is held at 0.60 W/(m K).", "By the fitted force constants, the lowest optical mode at Γ is 145 cm⁻¹, moving the atoms mostly along c, with 67% of its kinetic energy on Cu, 20% on Mg (16% on Mg1) and 13% on O; and the lowest mode of the waves that double the cell, at the zone-boundary point q = (1, 0, 0), is 89 cm⁻¹, moving the atoms mostly along c, with 65% of its kinetic energy on Cu, 18% on O and 16% on Mg (14% on Mg2).", "A separate calculation of its harmonic spectrum, by frozen waves, found no imaginary mode at its own wavevectors.", "The remaining notes are on the crystal's structure and ground state.", "The crystal's relaxation began in space group Immm with 10 atoms in the primitive cell, and didn't keep that symmetry.", "Against the structure on which the magnetic orders were first compared, the lowest one's relaxation strains the crystal by up to 4.4% and shifts atoms by up to 0.19 Å.", "Without a U, the gap in r²SCAN of a compound with moments on an open d shell can be several times too narrow."]}, "run_times": {"this_property": ["Drawing of randomly displaced supercells: 4 s on 4 vCPUs (AMD EPYC).", "r²SCAN single point, 40 runs (spin-polarised): from 38 s (120 atoms, 4 k-points) to 4.7 min (200 atoms, 12 k-points) on 16 vCPUs (AMD EPYC), summing to 77 min.", "PBEsol+U single point, 3 runs (40 atoms, spin-polarised): from 14 s (36 k-points) to 37 s (120 k-points) on 16 vCPUs (AMD EPYC), summing to 65 s.", "PBEsol+U search for the lowest filling of the orbitals (40 atoms, 8 k-points, spin-polarised, light settings): 35 s on 4 vCPUs (AMD EPYC).", "PBEsol+U relaxation (40 atoms, 36 k-points, spin-polarised, 6 steps): 33 s on 16 vCPUs (AMD EPYC).", "PBEsol+U single point with band energies, 3 runs (40 atoms, 120 k-points, spin-polarised): from 43 s (bands at 15 k-points) to 88 s (bands at 84 k-points) on 16 vCPUs (AMD EPYC), summing to 3.3 min.", "PBEsol+U DFPT permittivity and Born charges with their ground state (40 atoms, 48 k-points, 4×4×4 k-mesh for the field's response in a reduced basis, spin-polarised): 16 min on 16 vCPUs (AMD EPYC).", "phono3py and FourPhonon, phonon Boltzmann transport with three-phonon scattering and randomly sampled four-phonon processes, after a fit of force constants to given forces (10 atoms, 990 three-phonon q-points): 5.2 min on 16 vCPUs (Intel Xeon).", "Together these used 28 vCPU-hours."]}}